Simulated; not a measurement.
{"formula": "La6Sb3As2Se", "space_group": "C2/m", "property": "Bader charges", "method": {"name": "r²SCAN+rVV10, with Bader's analysis of the density", "program": "our DFT code", "known_error": "In our tests on over 100 crystals, our DFT code's and VASP's mean charges of an element differed by 0.01 e in the median, and by about 0.3 e at most, in perchlorates, where our DFT code's match a calculation with all the electrons."}, "notes": ["A Bader charge is not an oxidation state: in a salt it's usually smaller, and in an alloy it also counts how the atoms share the space.", "Our own script averages the atoms' charges, and gives any maximum of the density on a bond between two like atoms of a non-metal or metalloid to those atoms.", "Electrons between the atoms, as in an electride, count as an atom's unless the density has a maximum there.", "The values leave out spin–orbit coupling."], "structure": {"cell": {"a": 19.536, "b": 4.477, "c": 8.972, "beta": 103.35}, "sites": [["La", "4i", 0.166, 0, 0.5936], ["La", "4i", 0.1702, 0, 0.0754], ["La", "4i", 0.496, 0, 0.2519], ["Sb", "2a", 0, 0, 0], ["Sb", "4i", 0.3349, 0, 0.6661], ["As", "4i", 0.334, 0, 0.1681], ["Se", "2c", 0, 0, 0.5]], "relaxed_in": "r²SCAN+rVV10", "starting_structure": "a calculated one from the Alexandria database"}, "values": {"mean_charges_e": {"La": 1.62, "Sb": -1.61, "As": -1.73, "Se": -1.41}, "mean_basin_volumes_Å3": {"La": 23.8, "Sb": 43.1, "As": 37.0, "Se": 35.4}}, "ground_state": {"method": "r²SCAN+rVV10", "program": "our DFT code", "energy_above_hull_meV_per_atom": 19, "magnetic_order": "none"}, "run_times": {"this_property": ["Our DFT code, r²SCAN+rVV10 single point with Bader charges (12 atoms, 270 k-points): 33 s on 16 vCPUs (AMD EPYC)."]}}